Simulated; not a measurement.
{"material": "amorphous SiO₂/largely crystalline HfO₂ with an oxide layer of 50% Be and 50% Mg, at 10.9×10¹⁴ cations/cm²", "family": "thinner and thicker dipole layers between amorphous silica and largely crystalline hafnia", "design": {"dopant": "Be", "codopant": "Mg", "share": 50, "cations": 12}, "added_cations_1e14_per_cm2": {"Be": 5.44, "Mg": 5.44}, "method": "Learned potentials made this structure. NEP89 quenched the two films, and PET-MAD relaxed them, and then, with every mass set to 25 u, melted the middle of the stack at 5000 K, held it at 3200 K for 4.5 ps, cooled it to 1400 K in 9 ps and then to 100 K, and relaxed it. r²SCAN at 500 eV (PAW, Γ point, dipole correction) then relaxed it for up to 12 steps, towards 0.12 eV/Å. Atoms tagged 0 stayed where the potentials put them, and those tagged 2 moved as one body. The undoped stacks' and crystalline oxides' values were calculated beforehand in the DFT code, with the same PAW files. A threshold shift is the vacuum step of a blank, which is the same stack with a layer of HfO₂, less this stack's. The blank's layer has as many cations as this one. What HSE06 adds to the blank is taken from a blank with eight. No cell was tested for whether bonds still join the silica to the hafnia.", "check_against_measurements": "At this dose the method failed its check. With La, Al and Y, mean shifts from the blank were 0.37 V off, where predicting no shift gives 0.29, though the three came out in the measured order. From the stack with no layer, which wasn't the check's zero, they were 0.20 V off. The measured values were interpolated or scaled from other doses, and the other elements and quantities are unchecked at this one. No measured shift was compared for Be. Measured with Mg alone, in other stacks: −0.2 V (Ritzenthaler et al., ICICDT 2015) and −0.5 V (Sato et al., VLSI Symposium 2008), both at unknown doses.", "limits": "There is no silicon channel, gate metal or fixed charge, and the layer was put at the interface by hand. The potentials have no explicit long-range electrostatics. PET-MAD's energies favour large dipoles more than r²SCAN's do, so it probably exaggerates differences between layers. The slab's free faces can set its gap. The melt's height is fixed by an assumed volume for each oxide, which the added thickness mostly repeats.", "note": "This is one small glass. Its step scatters from glass to glass by 0.6 to 1.2 V, depending on the layer, so only the mean of many is a prediction. A state's shares are as the DFT code divides it among the atoms, and another division would give other shares.", "zero_of_the_shifts": "The blank only adds HfO₂ to HfO₂, which should shift nothing, yet its vacuum step lies 0.41 ± 0.05 V from that of the stack with no layer, for an unknown cause. So the zero of these shifts is unsure by about that much, and those from the blank were mostly more negative than the measured ones. This layer's mean shift is negative from the blank and positive from the stack with no layer, so the calculation doesn't show which way it moves a threshold.", "threshold_shift_of_all_cells_V": {"mean": -0.399, "standard_error": 0.084, "cells": 128, "mean_from_the_stack_with_no_layer": 0.011}, "r2SCAN": {"vacuum_step_hafnia_less_silica_eV": -1.851, "slab_gap_eV": 4.131, "highest_filled_state_shares": {"Si": 0.04, "O": 0.94, "Hf": 0.0, "Be": 0.0, "Mg": 0.02}, "lowest_empty_state_shares": {"Si": 0.0, "O": 0.39, "Hf": 0.61, "Be": 0.0, "Mg": 0.0}, "threshold_shift_V": 0.164, "largest_force_left_eV_per_angstrom": 0.082, "dopants": {"Be": {"effective_coordination_number": 3.11, "oxygen_bond_angstrom": 1.574, "share_of_its_oxygens_on_Si": 0.35, "share_of_its_oxygens_on_Hf": 0.65}, "Mg": {"effective_coordination_number": 4.29, "oxygen_bond_angstrom": 2.022, "share_of_its_oxygens_on_Si": 0.62, "share_of_its_oxygens_on_Hf": 0.5}}, "Si_O_Si_bridges": 39, "oxygens_on_one_Si": 18, "O_O_bonds": 0}, "structure_from_the_learned_potentials": {"cell_angstrom": [10.5, 10.5, 28.0], "elements": "Si O Si O O O O O O Si O O O O Si Si O Si O Si O O O O Si O Si Si O O Si O O Si Si Si O O O Si O Si O O O Si Si Si Si O O O O O O O O O O O Si Si O O Si O O Si O O O O Hf O O O O O O O O O O O Hf Hf Hf O Hf O O O O O Hf Hf O O Hf O Hf O O O Hf O O O O Hf Hf O O Hf O O O O Hf Hf O O Hf Hf O O Hf O O Hf O O O Hf Hf O O O Hf O Hf O Hf O Be O O Be O Mg Be O Mg O Mg Be Mg O Mg O O Mg O O Be Be O O", "tags": "111010101100101011100001100001100000100110101101111001101110001000011100111121222112111212221112212122221211222122212111211211122111122112212222111111111111111111111111", "positions_angstrom": [[4.515, 4.968, 13.752], [9.086, 0.66, 12.24], [6.023, 9.88, 10.562], [9.895, 1.526, 5.97], [5.98, 1.652, 13.948], [2.95, 8.216, 5.248], [5.378, 8.567, 9.806], [3.954, 6.67, 8.673], [0.785, 1.892, 12.677], [0.098, 0.818, 11.65], [7.539, 0.433, 5.202], [5.524, 9.154, 5.173], [1.622, 7.599, 11.506], [8.316, 4.594, 7.614], [0.652, 1.536, 14.301], [4.426, 3.384, 8.496], [4.623, 6.627, 14.095], [7.145, 4.892, 8.768], [2.336, 1.98, 10.228], [0.412, 2.685, 6.513], [1.203, 8.597, 7.159], [1.874, 0.763, 8.137], [1.94, 2.366, 6.097], [7.085, 6.431, 9.11], [9.444, 6.38, 12.549], [10.326, 4.081, 5.948], [7.068, 9.426, 5.643], [8.041, 10.284, 8.243], [0.317, 2.795, 8.142], [4.874, 0.507, 10.817], [3.665, 8.041, 14.408], [9.375, 7.399, 7.194], [2.1, 6.208, 6.742], [9.219, 7.242, 5.576], [4.06, 9.236, 5.903], [2.875, 1.327, 6.948], [6.705, 9.06, 11.79], [3.12, 4.274, 8.168], [8.546, 5.795, 5.251], [7.164, 4.556, 11.889], [10.227, 7.99, 16.095], [1.636, 7.568, 5.97], [7.808, 6.114, 12.13], [5.764, 4.244, 8.143], [7.251, 4.191, 10.315], [3.828, 1.831, 10.897], [8.265, 1.59, 6.079], [4.021, 8.295, 8.907], [0.734, 6.864, 10.384], [4.61, 2.983, 10.071], [7.357, 10.314, 9.706], [0.289, 7.352, 5.043], [3.415, 0.221, 5.904], [10.145, 5.954, 11.154], [2.837, 9.006, 9.687], [9.588, 9.929, 7.907], [4.572, 8.581, 15.683], [2.126, 7.588, 14.627], [1.034, 9.998, 11.712], [7.849, 1.303, 7.657], [10.303, 8.498, 7.957], [2.657, 5.803, 8.217], [1.499, 5.923, 9.328], [7.112, 9.356, 7.275], [8.732, 4.411, 6.07], [4.313, 8.902, 7.454], [8.168, 8.371, 5.042], [1.11, 1.763, 9.15], [10.418, 1.257, 10.108], [10.468, 8.035, 9.504], [4.19, 2.051, 7.593], [7.878, 3.098, 5.577], [4.106, 10.001, 17.289], [9.607, 7.94, 12.936], [0.466, 3.045, 18.936], [9.339, 0.006, 17.431], [0.719, 4.203, 22.957], [4.071, 1.074, 15.812], [4.22, 4.203, 22.957], [0.72, 9.452, 22.958], [9.472, 1.794, 20.948], [1.929, 0.72, 17.037], [2.441, 5.993, 17.118], [7.72, 9.451, 22.957], [7.414, 9.734, 18.021], [8.947, 4.526, 15.162], [6.25, 6.886, 18.851], [4.222, 9.452, 22.957], [2.17, 7.047, 18.792], [5.971, 9.769, 21.138], [5.969, 1.796, 20.948], [9.472, 9.769, 21.137], [3.892, 0.587, 18.994], [2.032, 2.334, 14.735], [2.229, 1.845, 18.794], [2.47, 8.301, 22.528], [4.217, 7.012, 22.895], [5.573, 8.812, 18.295], [9.471, 3.052, 22.53], [10.138, 5.062, 16.655], [4.221, 5.637, 21.427], [7.723, 4.202, 22.958], [7.723, 7.01, 22.898], [4.222, 1.762, 22.905], [9.641, 4.615, 18.567], [2.47, 4.521, 21.139], [4.18, 5.967, 19.197], [7.995, 6.279, 15.348], [9.471, 4.516, 21.135], [5.971, 3.052, 22.531], [9.471, 8.301, 22.529], [2.85, 3.082, 17.302], [0.721, 7.01, 22.902], [4.222, 0.39, 21.432], [2.465, 7.047, 20.944], [8.573, 3.075, 18.008], [0.721, 1.761, 22.903], [5.698, 6.138, 17.124], [7.97, 1.778, 13.747], [9.477, 1.554, 18.832], [2.472, 1.799, 20.95], [6.408, 0.372, 16.58], [5.766, 2.357, 15.972], [2.471, 3.054, 22.532], [8.062, 8.104, 18.962], [0.719, 5.74, 19.349], [0.588, 9.528, 17.157], [5.972, 4.519, 21.14], [5.972, 7.045, 20.946], [4.161, 4.761, 17.3], [2.553, 8.752, 17.679], [5.438, 3.302, 17.644], [4.796, 4.24, 15.24], [7.722, 0.387, 21.43], [0.72, 5.639, 21.428], [7.736, 0.611, 19.372], [7.525, 3.109, 15.376], [7.721, 1.76, 22.9], [0.722, 0.389, 21.431], [7.83, 5.586, 19.268], [7.723, 5.636, 21.428], [9.474, 7.044, 20.946], [5.971, 8.302, 22.528], [2.472, 9.773, 21.14], [2.686, 1.893, 16.14], [7.516, 8.589, 16.168], [8.07, 3.568, 12.761], [1.95, 8.995, 10.904], [3.563, 1.939, 12.492], [1.046, 8.795, 13.384], [2.69, 2.961, 13.35], [3.624, 9.258, 13.357], [1.006, 6.425, 15.757], [0.334, 8.238, 18.789], [6.764, 7.317, 10.706], [8.734, 7.617, 15.828], [4.327, 0.558, 13.729], [10.032, 5.464, 13.76], [8.371, 9.398, 12.718], [0.736, 0.478, 19.291], [7.848, 10.33, 14.289], [6.141, 7.154, 15.561], [3.091, 4.438, 13.29], [0.653, 10.458, 14.672], [7.142, 9.942, 15.501], [9.511, 7.889, 19.546], [5.684, 4.725, 12.602], [9.805, 2.355, 14.754]]}, "structure_after_r2SCAN": {"cell_angstrom": [10.5, 10.5, 28.0], "elements": "Si O Si O O O O O O Si O O O O Si Si O Si O Si O O O O Si O Si Si O O Si O O Si Si Si O O O Si O Si O O O Si Si Si Si O O O O O O O O O O O Si Si O O Si O O Si O O O O Hf O O O O O O O O O O O Hf Hf Hf O Hf O O O O O Hf Hf O O Hf O Hf O O O Hf O O O O Hf Hf O O Hf O O O O Hf Hf O O Hf Hf O O Hf O O Hf O O O Hf Hf O O O Hf O Hf O Hf O Be O O Be O Mg Be O Mg O Mg Be Mg O Mg O O Mg O O Be Be O O", "tags": "111010101100101011100001100001100000100110101101111001101110001000011100111121222112111212221112212122221211222122212111211211122111122112212222111111111111111111111111", "positions_angstrom": [[4.404, 4.709, 13.563], [9.062, 0.553, 12.111], [6.032, 9.835, 10.53], [9.895, 1.526, 5.97], [5.952, 1.344, 13.743], [2.95, 8.216, 5.248], [5.393, 8.526, 9.782], [3.954, 6.67, 8.673], [0.764, 1.797, 12.578], [0.084, 0.718, 11.553], [7.539, 0.433, 5.202], [5.524, 9.154, 5.173], [1.59, 7.505, 11.479], [8.316, 4.594, 7.614], [0.588, 1.362, 14.187], [4.426, 3.384, 8.496], [4.502, 6.366, 13.886], [7.157, 4.85, 8.768], [2.321, 1.993, 10.204], [0.412, 2.685, 6.513], [1.203, 8.597, 7.159], [1.874, 0.763, 8.137], [1.94, 2.366, 6.097], [7.08, 6.371, 9.168], [9.416, 6.253, 12.484], [10.326, 4.081, 5.948], [7.068, 9.426, 5.643], [8.041, 10.284, 8.243], [0.317, 2.795, 8.142], [4.884, 0.465, 10.727], [3.574, 7.789, 14.176], [9.375, 7.399, 7.194], [2.1, 6.208, 6.742], [9.219, 7.242, 5.576], [4.06, 9.236, 5.903], [2.875, 1.327, 6.948], [6.68, 9.015, 11.783], [3.12, 4.274, 8.168], [8.546, 5.795, 5.251], [7.153, 4.442, 11.833], [10.115, 7.681, 15.866], [1.636, 7.568, 5.97], [7.766, 6.001, 12.107], [5.764, 4.244, 8.143], [7.307, 4.066, 10.273], [3.819, 1.771, 10.842], [8.265, 1.59, 6.079], [4.026, 8.284, 8.897], [0.689, 6.811, 10.344], [4.605, 2.957, 10.069], [7.378, 10.28, 9.713], [0.289, 7.352, 5.043], [3.415, 0.221, 5.904], [10.087, 5.875, 11.066], [2.85, 8.977, 9.695], [9.588, 9.929, 7.907], [4.474, 8.318, 15.456], [2.034, 7.396, 14.455], [1.001, 9.898, 11.634], [7.849, 1.303, 7.657], [10.303, 8.498, 7.957], [2.657, 5.803, 8.217], [1.476, 5.895, 9.295], [7.112, 9.356, 7.275], [8.732, 4.411, 6.07], [4.313, 8.902, 7.454], [8.168, 8.371, 5.042], [1.103, 1.762, 9.13], [10.406, 1.198, 10.035], [10.45, 8.018, 9.499], [4.19, 2.051, 7.593], [7.878, 3.098, 5.577], [3.951, 9.648, 17.078], [9.564, 7.81, 12.868], [0.327, 2.622, 18.686], [9.208, -0.386, 17.208], [0.572, 3.772, 22.71], [4.0, 0.766, 15.603], [4.073, 3.773, 22.711], [0.573, 9.022, 22.711], [9.325, 1.363, 20.701], [1.901, 0.32, 16.828], [2.277, 5.616, 16.834], [7.573, 9.02, 22.71], [7.264, 9.333, 17.798], [8.819, 4.273, 14.91], [6.11, 6.493, 18.609], [4.074, 9.021, 22.711], [2.017, 6.623, 18.532], [5.824, 9.338, 20.891], [5.822, 1.365, 20.702], [9.324, 9.338, 20.89], [3.776, 0.191, 18.811], [1.965, 2.131, 14.644], [2.092, 1.45, 18.583], [2.322, 7.871, 22.282], [4.07, 6.581, 22.648], [5.438, 8.427, 18.067], [9.324, 2.621, 22.284], [9.956, 4.74, 16.462], [4.074, 5.206, 21.181], [7.575, 3.772, 22.712], [7.576, 6.579, 22.651], [4.075, 1.331, 22.658], [9.486, 4.205, 18.326], [2.323, 4.09, 20.892], [4.026, 5.555, 18.937], [7.863, 6.016, 15.083], [9.324, 4.085, 20.888], [5.824, 2.621, 22.284], [9.324, 7.87, 22.282], [2.767, 2.709, 17.155], [0.573, 6.579, 22.655], [4.075, -0.041, 21.185], [2.318, 6.617, 20.697], [8.404, 2.662, 17.814], [0.574, 1.33, 22.657], [5.554, 5.823, 16.86], [7.912, 1.58, 13.599], [9.325, 1.148, 18.593], [2.325, 1.368, 20.703], [6.331, 0.076, 16.398], [5.696, 2.035, 15.818], [2.323, 2.623, 22.286], [7.931, 7.686, 18.7], [0.577, 5.311, 19.11], [0.473, 9.156, 16.994], [5.825, 4.088, 20.893], [5.824, 6.614, 20.699], [4.022, 4.425, 17.048], [2.434, 8.359, 17.487], [5.334, 3.01, 17.442], [4.667, 3.927, 15.016], [7.575, -0.044, 21.184], [0.573, 5.208, 21.181], [7.602, 0.188, 19.149], [7.427, 2.839, 15.229], [7.574, 1.329, 22.653], [0.575, -0.042, 21.184], [7.682, 5.181, 19.024], [7.576, 5.205, 21.182], [9.327, 6.614, 20.699], [5.823, 7.871, 22.281], [2.325, 9.342, 20.894], [2.639, 1.56, 15.972], [7.408, 8.306, 15.896], [8.087, 3.518, 12.767], [1.975, 8.904, 10.906], [3.523, 1.751, 12.43], [0.96, 8.634, 13.27], [2.556, 2.738, 13.212], [3.585, 8.995, 13.108], [0.858, 6.1, 15.408], [0.189, 7.805, 18.558], [6.699, 7.25, 10.742], [8.625, 7.337, 15.569], [4.278, 0.287, 13.55], [10.067, 5.354, 13.682], [8.394, 9.289, 12.638], [0.604, 0.044, 19.028], [7.978, 10.199, 14.247], [6.026, 6.892, 15.333], [2.974, 4.219, 13.073], [0.58, 10.276, 14.484], [7.135, 9.722, 15.332], [9.364, 7.435, 19.293], [5.642, 4.512, 12.475], [9.743, 2.178, 14.621]]}, "run_times": ["melt and quench of 2 cells with the learned potential PET-MAD, 64 runs (168 atoms): 2,767 to 6,503 s each on 4 vCPUs (AMD EPYC, Intel Xeon).", "r²SCAN relaxation, 128 runs (168 atoms): 121 to 727 s each on 16 vCPUs (AMD EPYC, Intel Xeon).", "HSE06 single point, 4 runs (168 atoms): 395 to 955 s each on 16 vCPUs (AMD EPYC, Intel Xeon)."]}